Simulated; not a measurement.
{"formula": "Co2NiPtN", "space_group": "P4/mmm", "property": "optical response and colour of a metal", "method": {"name": "r²SCAN", "program": "dft", "known_error": "In our tests on 21 metals, its reflectance near 633 nm missed the measured one by 4 percentage points in the median, but by 19 to 28 in copper, TiN and AuAl₂, and in an earlier test by 38 in VN."}, "notes": ["The spectrum is that of independent particles, without local fields or spin–orbit coupling. The free electrons' damping isn't calculated, but taken as 0.1 eV. The transitions between bands are smeared by 0.1 eV, and their lifetimes, which would smooth peaks and dips, are left out.", "A reflectance is a flat surface's at normal incidence, and the colour is that of its mirror reflection in daylight. They and ε are means over polarisations. The film is free-standing and has that mean ε, and the sunlight is AM1.5G. The sphere is far smaller than the wavelength, and a value for a range is a mean over photon energy. The dip is the lowest clear local minimum from 390 to 750 nm, and its place is only rough.", "These are the figures of the magnetic order that is given, and can change much with that order. The plasma energy and colour can be far off if the moments are false.", "The lowest plasmon is taken as the first energy at which ε₁ rises through zero with an ε₂ under 2, or under 5 if that zero is sharp.", "The remaining notes are on the crystal's structure and ground state.", "r²SCAN can give a metal moments that are too large, or that the real one lacks, and can choose the wrong order."], "structure": {"cell": {"a": 3.773, "c": 3.834}, "sites": [["Co", "2e", 0, 0.5, 0.5], ["Ni", "1a", 0, 0, 0], ["Pt", "1c", 0.5, 0.5, 0], ["N", "1b", 0, 0, 0.5]], "relaxed_in": "r²SCAN", "starting_structure": "a calculated one from the Alexandria database"}, "values": {"unscreened_plasma_energy_of_free_electrons_eV": 3.29, "least_unscreened_plasma_energy_over_polarisations_eV": 3.23, "polarisation_of_plasmon_and_onset": "none, as they are those of the mean ε", "lowest_plasmon_eV": null, "interband_onset_eV": null, "reflectance_percent": {"450 nm": 46, "550 nm": 56, "633 nm": 59, "650 nm": 58}, "permittivity_at_633_nm": {"ε1": -2.0, "ε2": 25}, "dip_in_reflectance": {"wavelength_nm": 410, "reflectance_percent": 39}, "interband_ε2": {"0.5 eV": 58, "0.75 eV": 46, "1 eV": 33, "1.25 eV": 31, "1.5 eV": 32, "2 eV": 24, "3 eV": 10, "5 eV": 9.3}, "plasmonic_quality_−ε1/ε2_at_633_nm": 0.08, "colour_CIELAB": {"L*": 80, "a*": -2, "b*": 10, "C*": 10}, "sunlight_absorbed_by_an_opaque_piece_percent": 43, "daylight_through_a_10_nm_film_percent": 22, "width_of_hyperbolic_range_eV": 0.0, "absorption_of_a_small_sphere_in_water_um2_per_um3": {"400 to 700 nm": 16, "700 to 1350 nm": 4.4}, "mean_interband_ε2_from_800_to_2500_nm": 38}, "ground_state": {"method": "r²SCAN", "program": "dft", "energy_above_hull_meV_per_atom": 75, "magnetic_order": "ferromagnetic"}, "notes_on_the_results": {"notes": ["The free electrons' plasma energy is 3.29 eV (3.3 across c and 3.2 along c). The mean ε₁ first rises through zero at 0.65 eV, but with an ε₂ of 52 that is too damped to count as a plasmon. The mean ε has no plasmon up to 24 eV.", "Up to 8 eV, the mean ε₂ of the transitions between bands has a local peak of 16 at 3.8 eV. It is already over 1 at 0.3 eV, the lowest energy that is looked at, so no onset is given.", "At 633 nm, depending on the polarisation, it reflects 57% across c and 62% along c, a contrast of 5 points.", "Between 0.5 and 5 eV, a small sphere of it in water absorbs with its most prominent peak at 2.84 eV, where its cross-section for each volume is 25 μm² per μm³ and ε is 1.1 + 10i for the polarisation that absorbs most. By 5 eV that cross-section has risen further, to 57. The sphere's plasmon needs ε₁ near −3.5 and a small ε₂.", "From 0.49 eV to 0.90 eV, ε₁ is negative for one polarisation and positive for another, and that is the widest of several such stretches. But to count as hyperbolic it has to be larger in size than ε₂ in both, and no such range is 0.05 eV wide. Within that stretch it comes nearest at 0.60 eV, where ε is −10 + 58i across c and 12 + 52i along c."]}, "run_times": {"this_property": ["r²SCAN single point with independent-particle optics (5 atoms, 1,568 k-points, 392-point k-mesh for the optics, 79 bands, k·p interpolation between the k-points, spin-polarised): 92 s on 4 vCPUs (AMD EPYC)."]}}